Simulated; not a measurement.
{"formula": "NiPt3B2", "space_group": "C2/m", "property": "optical response and colour of a metal", "method": {"name": "r²SCAN", "program": "dft", "known_error": "In our tests on 21 metals, its reflectance near 633 nm missed the measured one by 4 percentage points in the median, but by 19 to 28 in copper, TiN and AuAl₂, and in an earlier test by 38 in VN."}, "notes": ["The spectrum is that of independent particles, without local fields or spin–orbit coupling. The free electrons' damping isn't calculated, but taken as 0.1 eV. The transitions between bands are smeared by 0.1 eV, and their lifetimes, which would smooth peaks and dips, are left out.", "A reflectance is a flat surface's at normal incidence, and the colour is that of its mirror reflection in daylight. They and ε are means over polarisations. The film is free-standing and has that mean ε, and the sunlight is AM1.5G. The sphere is far smaller than the wavelength, and a value for a range is a mean over photon energy.", "The lowest plasmon is taken as the first energy at which ε₁ rises through zero with an ε₂ under 2, or under 5 if that zero is sharp. The strongest peak of energy loss can lie far higher. Over 8 eV ε₁ often grazes zero, so the plasmon can be many eV wide, and another zero could have counted. Its energy hasn't been tested against measurement."], "structure": {"cell": {"a": 12.099, "b": 3.434, "c": 7.454, "beta": 110.5}, "sites": [["Ni", "4i", 0.0648, 0, 0.1689], ["Pt", "4i", 0.1685, 0, 0.533], ["Pt", "4i", 0.304, 0, 0.9149], ["Pt", "4i", 0.4499, 0, 0.2958], ["B", "4i", 0.1132, 0, 0.9064], ["B", "4i", 0.3622, 0, 0.6649]], "relaxed_in": "r²SCAN", "starting_structure": "a calculated one from the Alexandria database"}, "values": {"unscreened_plasma_energy_of_free_electrons_eV": 5.58, "least_unscreened_plasma_energy_over_polarisations_eV": 5.4, "polarisation_of_plasmon_and_onset": "none, as they are those of the mean ε", "lowest_plasmon_eV": 21.03, "interband_onset_eV": null, "reflectance_percent": {"450 nm": 47, "550 nm": 50, "633 nm": 57, "650 nm": 58}, "permittivity_at_633_nm": {"ε1": -4.3, "ε2": 17}, "interband_ε2": {"0.5 eV": 54, "0.75 eV": 26, "1 eV": 23, "1.25 eV": 24, "1.5 eV": 23, "2 eV": 16, "3 eV": 14, "5 eV": 8.5}, "plasmonic_quality_−ε1/ε2_at_633_nm": 0.25, "colour_CIELAB": {"L*": 77, "a*": 3, "b*": 4, "C*": 5}, "sunlight_absorbed_by_an_opaque_piece_percent": 39, "daylight_through_a_10_nm_film_percent": 28, "width_of_hyperbolic_range_eV": 0.0, "absorption_of_a_small_sphere_in_water_um2_per_um3": {"400 to 700 nm": 17, "700 to 1350 nm": 5.7}, "mean_interband_ε2_from_800_to_2500_nm": 27}, "ground_state": {"method": "r²SCAN", "program": "dft", "energy_above_hull_meV_per_atom": 11, "magnetic_order": "none"}, "notes_on_the_results": {"notes": ["The free electrons' plasma energy is 5.58 eV (5.7 along c, 5.7 along b and 5.4 perpendicular to the bc plane). The mean ε₁ first rises through zero at 2.48 eV, but with an ε₂ of 14 that is too damped to count as a plasmon. The lowest zero that is sharp, or has little loss, is the plasmon at 21.03 eV.", "The mean ε₂ of the transitions between bands is already over 1 at 0.3 eV, the lowest energy that is looked at, so no onset is given. A clear window, in which it stays under 1 just above the plasmon, is looked for only where the plasmon lies under 5 eV.", "At 633 nm, depending on the polarisation, the reflectance runs from 53 to 60%, a contrast of 7 points.", "The absorption of a small sphere of it in water has no strong, clear peak between 0.5 and 5 eV, but rises to 53 μm² per μm³ by 5 eV. The sphere's plasmon needs ε₁ near −3.5 and a small ε₂.", "From 3.44 eV to 5.02 eV, ε₁ is negative for one polarisation and positive for another, and that is the widest of several such stretches. But to count as hyperbolic it has to be larger in size than ε₂ in both, and no such range is 0.05 eV wide. Within that stretch it comes nearest at 3.80 eV, where ε is −1.8 + 12i at 31° from a and 1.5 + 11i at 11° from c."]}, "run_times": {"this_property": ["r²SCAN single point with independent-particle optics (12 atoms, 432 k-points, 216-point k-mesh for the optics, 166 bands, k·p interpolation between the k-points): 47 s on 16 vCPUs (AMD EPYC)."]}}